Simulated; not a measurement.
{"series": "The ions of TaCl₄₋ₙ(NH2)ₙ, in the gas", "what_changes": "the number of Cl ligands that NH2 replaces, n", "about": "These values are gathered from the members' own records, and the series may have further members that aren't given here. A pair of members is compared in the methods that have both. The methods disagree on it if two put it in opposite orders, each by more than any stated margin, and it's otherwise too close to tell if one is within that margin. Signs are counted likewise. A percentage is null where the mean size is within the margin. Agreement between methods doesn't show that they're right.", "quantities": [{"quantity": "the vertical ionisation energy, in eV", "methods_and_checks": ["Single points in PySCF, in a triple-zeta basis with diffuse functions (quadruple zeta for CCSD(T)), on ωB97X-D3(BJ) structures, with a shared spin–orbit shift and, unless the value is vertical, zero-point energy. A member may never have been made. The check that follows covers only the members that are marked as within it. On 24 measured vertical ionisation energies of transition metals' compounds (d⁰ and d¹⁰ halides and oxides, metallocenes and two carbonyls), ωB97M-V is off by a mean of 0.22 eV (2.3%), which passes the limit of 5% that was set beforehand, as do its trends."], "members": [{"member": "TaCl4", "ωB97M-V": 7.76, "PBE0-D3(BJ)": 7.63, "r²SCAN-D4": 7.49, "B2GP-PLYP-D3(BJ)": 7.47, "CCSD(T)": 7.55}, {"member": "TaCl3(NH2)", "ωB97M-V": 7.23, "PBE0-D3(BJ)": 7.12, "r²SCAN-D4": 6.97, "B2GP-PLYP-D3(BJ)": 6.98, "CCSD(T)": 7.05}, {"member": "Ta(NH2)4", "ωB97M-V": 5.7, "PBE0-D3(BJ)": 5.65, "r²SCAN-D4": 5.51, "B2GP-PLYP-D3(BJ)": 5.55, "CCSD(T)": 5.63}], "agreement": {"margin": 0.05, "all methods": {"on_each_member's_sign": {"agree": 3, "disagree": 0}, "on_each_pair's_order": {"agree": 3, "disagree": 0}}, "PBE0-D3(BJ) against ωB97M-V": {"on_each_member's_sign": {"agree": 3, "disagree": 0}, "on_each_pair's_order": {"agree": 3, "disagree": 0}, "mean_difference": -0.0967, "mean_absolute_difference_as_percent_of_the_mean_size": 1.4, "mean_absolute_difference_in_changes_between_members_as_percent_of_their_mean_size": 3.9}, "r²SCAN-D4 against ωB97M-V": {"on_each_member's_sign": {"agree": 3, "disagree": 0}, "on_each_pair's_order": {"agree": 3, "disagree": 0}, "mean_difference": -0.24, "mean_absolute_difference_as_percent_of_the_mean_size": 3.5, "mean_absolute_difference_in_changes_between_members_as_percent_of_their_mean_size": 3.9}, "B2GP-PLYP-D3(BJ) against ωB97M-V": {"on_each_member's_sign": {"agree": 3, "disagree": 0}, "on_each_pair's_order": {"agree": 3, "disagree": 0}, "mean_difference": -0.23, "mean_absolute_difference_as_percent_of_the_mean_size": 3.3, "mean_absolute_difference_in_changes_between_members_as_percent_of_their_mean_size": 6.8}, "CCSD(T) against ωB97M-V": {"on_each_member's_sign": {"agree": 3, "disagree": 0}, "on_each_pair's_order": {"agree": 3, "disagree": 0}, "mean_difference": -0.153, "mean_absolute_difference_as_percent_of_the_mean_size": 2.2, "mean_absolute_difference_in_changes_between_members_as_percent_of_their_mean_size": 6.8}}}, {"quantity": "the adiabatic ionisation energy, in eV", "methods_and_checks": ["Single points in PySCF, in a triple-zeta basis with diffuse functions (quadruple zeta for CCSD(T)), on ωB97X-D3(BJ) structures, with a shared spin–orbit shift and, unless the value is vertical, zero-point energy. A member may never have been made. Each ion has the lowest form that any start reached. Other isomers weren't searched for, and may lie lower. The check that follows covers only the members that are marked as within it. On 23 measured adiabatic ionisation energies of transition metals' compounds (small oxides, carbonyls, Cp compounds and three monofluorides), ωB97M-V is off by a mean of 0.22 eV (2.9%), which passes the limit of 5% that was set beforehand, as do its trends."], "members": [{"member": "TaCl4", "ωB97M-V": 7.26, "PBE0-D3(BJ)": 7.13, "r²SCAN-D4": 7.02, "B2GP-PLYP-D3(BJ)": 7.02, "CCSD(T)": 7.13}, {"member": "TaCl3(NH2)", "ωB97M-V": 6.8, "PBE0-D3(BJ)": 6.69, "r²SCAN-D4": 6.57, "B2GP-PLYP-D3(BJ)": 6.61, "CCSD(T)": 6.71}, {"member": "Ta(NH2)4", "ωB97M-V": 5.03, "PBE0-D3(BJ)": 4.94, "r²SCAN-D4": 4.82, "B2GP-PLYP-D3(BJ)": 4.91, "CCSD(T)": 5.02}], "agreement": {"margin": 0.05, "all methods": {"on_each_member's_sign": {"agree": 3, "disagree": 0}, "on_each_pair's_order": {"agree": 3, "disagree": 0}}, "PBE0-D3(BJ) against ωB97M-V": {"on_each_member's_sign": {"agree": 3, "disagree": 0}, "on_each_pair's_order": {"agree": 3, "disagree": 0}, "mean_difference": -0.11, "mean_absolute_difference_as_percent_of_the_mean_size": 1.7, "mean_absolute_difference_in_changes_between_members_as_percent_of_their_mean_size": 1.8}, "r²SCAN-D4 against ωB97M-V": {"on_each_member's_sign": {"agree": 3, "disagree": 0}, "on_each_pair's_order": {"agree": 3, "disagree": 0}, "mean_difference": -0.227, "mean_absolute_difference_as_percent_of_the_mean_size": 3.6, "mean_absolute_difference_in_changes_between_members_as_percent_of_their_mean_size": 1.3}, "B2GP-PLYP-D3(BJ) against ωB97M-V": {"on_each_member's_sign": {"agree": 3, "disagree": 0}, "on_each_pair's_order": {"agree": 3, "disagree": 0}, "mean_difference": -0.183, "mean_absolute_difference_as_percent_of_the_mean_size": 2.9, "mean_absolute_difference_in_changes_between_members_as_percent_of_their_mean_size": 5.4}, "CCSD(T) against ωB97M-V": {"on_each_member's_sign": {"agree": 3, "disagree": 0}, "on_each_pair's_order": {"agree": 3, "disagree": 0}, "mean_difference": -0.0767, "mean_absolute_difference_as_percent_of_the_mean_size": 1.2, "mean_absolute_difference_in_changes_between_members_as_percent_of_their_mean_size": 5.4}}}, {"quantity": "the adiabatic electron affinity, in eV", "methods_and_checks": ["Single points in PySCF, in a triple-zeta basis with diffuse functions (quadruple zeta for CCSD(T)), on ωB97X-D3(BJ) structures, with a shared spin–orbit shift and, unless the value is vertical, zero-point energy. A member may never have been made. Each ion has the lowest form that any start reached. Other isomers weren't searched for, and may lie lower. The check that follows covers only the members that are marked as within it. On 36 measured adiabatic electron affinities of transition metals' compounds (mostly oxides and carbonyls, with only two halides), ωB97M-V is off by a mean of 0.20 eV (9.8%), which passes the limit of 12% that was set beforehand, as do its trends."], "members": [{"member": "TaCl4", "note": "The singlet of TaCl4⁻ lies too close to its triplet to be sure of its spin.", "ωB97M-V": 1.92, "PBE0-D3(BJ)": 1.79, "r²SCAN-D4": 1.7, "B2GP-PLYP-D3(BJ)": 1.74, "CCSD(T)": 1.82}, {"member": "TaCl3(NH2)", "note": "In ωB97M-V, TaCl3(NH2)⁻ is a mixture of spins (⟨S²⟩ is 0.31, against 0.00 for a pure singlet), and no energy is corrected for that.", "ωB97M-V": 1.44, "PBE0-D3(BJ)": 1.21, "r²SCAN-D4": 1.28, "B2GP-PLYP-D3(BJ)": 1.32, "CCSD(T)": 1.49}, {"member": "Ta(NH2)4", "note": "In ωB97M-V the anion lies above the neutral and a free electron, so it's at best metastable.", "ωB97M-V": -0.25, "PBE0-D3(BJ)": -0.42, "r²SCAN-D4": -0.31, "B2GP-PLYP-D3(BJ)": -0.18, "CCSD(T)": 0.01}], "agreement": {"margin": 0.05, "all methods": {"on_each_member's_sign": {"agree": 2, "disagree": 0, "too_close_to_tell": 1}, "on_each_pair's_order": {"agree": 3, "disagree": 0}}, "PBE0-D3(BJ) against ωB97M-V": {"on_each_member's_sign": {"agree": 3, "disagree": 0}, "on_each_pair's_order": {"agree": 3, "disagree": 0}, "mean_difference": -0.177, "mean_absolute_difference_as_percent_of_the_mean_size": 14.7, "mean_absolute_difference_in_changes_between_members_as_percent_of_their_mean_size": 4.6}, "r²SCAN-D4 against ωB97M-V": {"on_each_member's_sign": {"agree": 3, "disagree": 0}, "on_each_pair's_order": {"agree": 3, "disagree": 0}, "mean_difference": -0.147, "mean_absolute_difference_as_percent_of_the_mean_size": 12.2, "mean_absolute_difference_in_changes_between_members_as_percent_of_their_mean_size": 7.4}, "B2GP-PLYP-D3(BJ) against ωB97M-V": {"on_each_member's_sign": {"agree": 3, "disagree": 0}, "on_each_pair's_order": {"agree": 3, "disagree": 0}, "mean_difference": -0.0767, "mean_absolute_difference_as_percent_of_the_mean_size": 10.2, "mean_absolute_difference_in_changes_between_members_as_percent_of_their_mean_size": 11.5}, "CCSD(T) against ωB97M-V": {"on_each_member's_sign": {"agree": 2, "disagree": 0, "too_close_to_tell": 1}, "on_each_pair's_order": {"agree": 3, "disagree": 0}, "mean_difference": 0.07, "mean_absolute_difference_as_percent_of_the_mean_size": 11.4, "mean_absolute_difference_in_changes_between_members_as_percent_of_their_mean_size": 16.6}}}, {"quantity": "the peak of the total cross section for ionisation by electrons, in Å²", "methods_and_checks": ["The binary-encounter-Bethe (BEB) model, on PySCF's Hartree–Fock orbitals with its threshold moved to DFT's ionisation energy, or on G₀W₀'s levels from ωB97X-D3(BJ). Both have core potentials beyond Ne. On 1 measured peak cross section of a transition metal's compound, BEB on Hartree–Fock's levels is off by 0.30 Å² (2.0%), but that is too few to judge."], "members": [{"member": "TaCl4", "BEB on Hartree–Fock's levels": 15.6, "BEB on G₀W₀'s levels": 18.0}, {"member": "TaCl3(NH2)", "BEB on Hartree–Fock's levels": 15.7, "BEB on G₀W₀'s levels": 18.1}, {"member": "Ta(NH2)4", "BEB on Hartree–Fock's levels": 15.8, "BEB on G₀W₀'s levels": 18.5}], "agreement": {"BEB on G₀W₀'s levels against BEB on Hartree–Fock's levels": {"on_each_member's_sign": {"agree": 3, "disagree": 0}, "on_each_pair's_order": {"agree": 3, "disagree": 0}, "mean_difference": 2.5, "mean_absolute_difference_as_percent_of_the_mean_size": 15.9, "mean_absolute_difference_in_changes_between_members_as_percent_of_their_mean_size": 150.0}}}, {"quantity": "the mean static electronic polarisability, in Å³", "methods_and_checks": ["ωB97M-V without its VV10 term, in PySCF, with all electrons in x2c-TZVPPall and diffuse functions. The polarisability is the electronic part alone, from the dipole in small static fields. The check that follows covers only the members that are marked as within it. On 16 measured polarisabilities (of hydrides, halides, three metallocenes and OsO4), ωB97M-V is off by a mean of 0.31 Å³ (3.6%), which passes the limit of 6% that was set beforehand, as do its trends."], "members": [{"member": "TaCl4", "ωB97M-V": 14.7}, {"member": "TaCl3(NH2)", "ωB97M-V": 14.1}, {"member": "Ta(NH2)4", "ωB97M-V": 12.5}]}]}